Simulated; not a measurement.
{"formula": "BaSrBiSbO6", "space_group": "R3", "property": "large polarons", "method": {"name": "r²SCAN, by Fröhlich's model and Feynman's solution of it, from the band masses, the Born charges and the vibrations at Γ", "program": "dft", "known_error": "In our tests on six simple semiconductors and halides, the electrons' coupling lay within 20% of the value that follows from measurements in five (listed by Devreese, arXiv:cond-mat/0004497) and was half of it in CuCl (whose measured phonon we took from memory), and holes, edges of d or f bands and compounds of Pb, Bi or Po weren't tested."}, "notes": ["Spin–orbit coupling is left out. Where an edge is made of the levels of Bi or Sb, other than s levels, it can change that carrier's mass severalfold, and the other values change with the mass.", "Masses are in electron masses, at the polar phonons' energy from each band edge, and α is the Fröhlich coupling. The model leaves out short-range forces, which can trap a carrier whatever its α.", "Here k is in the reciprocal vectors of the cell that is given.", "The remaining notes are on the crystal's structure and ground state.", "With spin–orbit coupling a gap in r²SCAN is usually too narrow, so it needn't be nearer the real one than the gap without."], "structure": {"cell": {"a": 6.05, "c": 14.47}, "sites": [["Ba", "3a", 0, 0, 0], ["Sr", "3a", 0, 0, 0.4884], ["Bi", "3a", 0, 0, 0.7485], ["Sb", "3a", 0, 0, 0.2491], ["O", "9b", 0.0333, 0.5758, 0.9984], ["O", "9b", 0.1036, 0.3654, 0.8382]], "relaxed_in": "r²SCAN", "starting_structure": "a calculated one from the Materials Project"}, "values": {"electron_frohlich_coupling": 1.88, "electron_polaron_binding_meV": 105, "electron_polaron_mass_m_e": 0.61, "hole_frohlich_coupling": 3.36, "hole_polaron_binding_meV": 192, "hole_polaron_mass_m_e": 2.8, "mean_longitudinal_polar_phonon_meV": 54}, "ground_state": {"method": "r²SCAN", "program": "dft", "energy_above_hull_meV_per_atom": 21, "magnetic_order": "none"}, "notes_on_the_results": {"notes": ["ε∞ is 4.76 and ε₀ is 30.1, and 1/ε∞ − 1/ε₀, as a mean over directions, is 0.177. The longitudinal polar modes that screen most lie between 26 and 81 meV. One mean stands for them only roughly.", "Electrons, at the zone-boundary point k = (0.5, 0, 0.5): the conductivity mass is 0.42, and α uses ⟨√m⟩² = 0.42. Summed over the polar modes, α is 1.88, and with a mean phonon of 54 meV the length √(ħ/2mω) is 12.9 Å. The polaron is bound by 105 meV, and its mass is 0.61.", "Holes, at the zone-boundary point k = (0, 0.5, 1): the conductivity mass is 1.0, and α uses ⟨√m⟩² = 1.3. Summed over the polar modes, α is 3.36, and with a mean phonon of 54 meV the length √(ħ/2mω) is 7.2 Å. The polaron is bound by 192 meV, and its mass is 2.8. With the band's anisotropy, the coupling adds to the polaron's mass, to first order, as α = 4.79 would in a round band. By direction and band, the masses run from about 0.39 to 5.5 or more, so one mass stands for them only roughly. The band is no ellipsoid, and by a rough estimate its warping could change the polaron's mass by a tenth to a fifth.", "Each band within 0.12 eV of an edge is calculated out to 0.4 Å⁻¹ from it, and interpolated smoothly between the calculated directions. The conductivity mass is from the carriers' mean squared speed in those bands, by Boltzmann's weights. Their kT is set to two fifths of the phonons' energy, so that a parabolic band's current would be carried at that energy.", "For the coupling and the range of masses, a band is taken as a parabola in each direction, which understates α and the polaron's mass where it flattens further out. Where it doesn't reach the phonons' energy, the parabola is fitted where it comes nearest to that, and is rough. In the coupling, a split-off band counts by its Boltzmann factor at 300 K, or is left out if it's over 0.04 eV away and flat in some direction. A polaron's mass is the conductivity mass times the factor that Feynman's whole solution gives for the ellipsoid that best fits its band.", "The remaining notes are on the crystal's structure and ground state.", "Without spin–orbit coupling, a wide gap in r²SCAN of an oxide of Bi is typically within about 10% of the measured edge of absorption."]}, "run_times": {"this_property": ["r²SCAN DFPT Γ-point phonons, permittivity and Born charges with their ground state (10 atoms, 4×4×4 k-mesh, further k-points of its own for the field's response): 22 s on 16 vCPUs (AMD EPYC).", "r²SCAN single point with band energies, 2 runs (10 atoms, 4×4×4 k-mesh, bands at 189 k-points): 10 to 15 s each on 16 vCPUs (AMD EPYC).", "r²SCAN single point with band energies, 2 runs (10 atoms, 4×4×4 k-mesh): 9 s (bands at 7 k-points) and 9 s (bands at 15 k-points) on 4 vCPUs (AMD EPYC).", "r²SCAN single point with band energies (10 atoms, 4×4×4 k-mesh, bands at 190 k-points): 30 s on 4 vCPUs (Intel Xeon).", "Together these used 16 vCPU-minutes."]}}